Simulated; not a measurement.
{"formula": "GeO2", "space_group": "Cc", "property": "Pockels effect", "method": {"name": "r²SCAN perturbation theory for χ⁽²⁾, the Raman tensors, the Born charges and the vibrations at Γ, in a clamped cell at 0 K and at low optical frequency", "program": "The DFT code, with our own scripts for combining those by Veithen, Gonze and Ghosez's formula", "known_error": "In our tests on ten bulk crystals with gaps over 1.5 eV in r²SCAN, a main entry was typically 16% from the measured one and 0.6 to 1.3 times it, but three or four times off against films of AlN and GaN, and other entries were rougher."}, "notes": ["r is in Voigt's notation, with x along a, y along b and z normal to both. Symmetry gives the entries that aren't listed, and all change sign in the inverted crystal.", "Each largest value is over all polarisations of the light and directions of the field. The field's sense, which isn't given, is the one that makes r positive, and its parts' signs follow that.", "A field E changes the refractive index n by −n³rE/2.", "The electrons' and the ions' parts are given for the six largest entries only.", "The remaining notes are on the crystal's structure and ground state.", "The gap in r²SCAN is typically 20 to 30% too narrow, by our tests."], "values": {"largest_r_pm_per_V": 1.93, "largest_n3r_pm_per_V": 8.2, "largest_n3r_over_the_permittivity_along_the_field_pm_per_V": 1.69, "of_the_largest_r": {"light_polarised": "at θ = 78° from z and φ = 0° from x", "field": "at θ = 82° from z and φ = 180° from x", "electrons_part_pm_per_V": 1.12, "ions_part_pm_per_V": 0.81, "clamped_permittivity_along_the_field": 4.96, "vibrations_that_give_most": [{"frequency_cm-1": 388, "part_pm_per_V": 0.87, "kinetic_energy": "88% on O and 12% on Ge"}, {"frequency_cm-1": 280, "part_pm_per_V": 0.48, "kinetic_energy": "69% on O and 31% on Ge"}, {"frequency_cm-1": 550, "part_pm_per_V": -0.46, "kinetic_energy": "60% on O and 40% on Ge"}]}, "of_the_largest_n3r_over_the_permittivity": {"light_polarised": "at θ = 83° from z and φ = 0° from x", "field": "at θ = 83° from z and φ = 0° from x", "refractive_index": 1.621, "r_pm_per_V": 1.89, "electrons_part_pm_per_V": 1.14, "ions_part_pm_per_V": 0.75, "clamped_permittivity_along_the_field": 4.74, "vibrations_that_give_most": [{"frequency_cm-1": 388, "part_pm_per_V": 0.88, "kinetic_energy": "88% on O and 12% on Ge"}, {"frequency_cm-1": 550, "part_pm_per_V": -0.58, "kinetic_energy": "60% on O and 40% on Ge"}]}, "r_pm_per_V": {"r11": -1.85, "r53": 1.05, "r21": 0.71, "r31": 0.7, "r23": 0.69, "r42": 0.45, "r51": -0.42, "r13": -0.15, "r33": -0.11, "r62": 0.09}, "electrons_parts_pm_per_V": {"r11": -1.1, "r53": 0.76, "r21": 0.63, "r31": 0.77, "r23": 0.41, "r42": 0.41}, "ions_parts_pm_per_V": {"r11": -0.75, "r53": 0.29, "r21": 0.07, "r31": -0.07, "r23": 0.28, "r42": 0.03}, "refractive_indices_for_light_polarised": {"at θ = 6° from z and φ = 0° from x": 1.613, "along b": 1.614, "at θ = 84° from z and φ = 180° from x": 1.621}}, "measured": ["Measured on GeO2 (P3221): refractive index 1.695 (single crystal, at 589 nm, in the basal plane, polarizing microscope).", "Measured on GeO2 (α-quartz type, P3121): refractive index 1.695 (in the basal plane)."], "structure": {"cell": {"a": 5.12, "b": 8.881, "c": 8.526, "beta": 91.7}, "sites": [["Ge", "4a", 0, 0.1197, 0], ["Ge", "4a", 0.0051, 0.2192, 0.627], ["O", "4a", 0.3322, 0.1265, 0.0503], ["O", "4a", 0.3347, 0.2683, 0.6339], ["O", "4a", 0.404, 0.3148, 0.3158], ["O", "4a", 0.4158, 0.43, 0.0037]], "relaxed_in": "r²SCAN", "starting_structure": "a calculated one from the Alexandria database"}, "ground_state": {"method": "r²SCAN", "program": "dft", "energy_above_hull_meV_per_atom": 90, "magnetic_order": "none"}, "notes_on_the_results": {"notes": ["The electrons' response keeps r²SCAN's own gap, which is about 4.3 eV on its k-mesh, though a mesh can miss the band edges. The cell is clamped, as above its acoustic resonances, so the part that a piezoelectric strain adds is left out.", "The product n³r is largest for about the same light and field as r.", "The remaining notes are on the crystal's structure and ground state.", "The crystal lies 90 meV per atom above another structure of this formula, one from the Materials Project in space group P4_2/mnm."]}, "run_times": {"this_property": ["r²SCAN DFPT Raman tensors and χ⁽²⁾ with their ground state (12 atoms, 18 k-points, 75-point k-mesh for the density and further k-points of its own for the field's response): 27 s on 16 vCPUs (AMD EPYC).", "r²SCAN DFPT Γ-point phonons, permittivity and Born charges with their ground state (12 atoms, 48 k-points, further k-points of its own for the field's response): 31 s on 16 vCPUs (Intel Xeon).", "Together these used 15 vCPU-minutes."]}}